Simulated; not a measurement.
{"formula": "MgInGaS4", "space_group": "I-4", "property": "effective masses", "method": {"name": "r²SCAN without spin–orbit coupling or phonons, as the bare bands' conductivity masses, averaged over each edge's carriers at 300 K", "program": "The DFT code and BoltzTraP2 26.3.1", "known_error": "In our tests against HSE06 with spin–orbit coupling, r²SCAN's mean masses were 8% off for the electrons of 12 semiconductors and 13% off for the holes of nine, which were mostly too light."}, "notes": ["A carrier's mass is the harmonic mean over directions.", "The distance to the next band is the least at one k-point, among the states within 0.1 eV of the edge.", "Spin–orbit coupling on its heavy atoms can change the masses markedly.", "Spin–orbit coupling splits a degenerate valence top, and can make the holes' density-of-states mass lighter.", "The remaining notes are on the crystal's structure and ground state.", "The gap in r²SCAN is typically 20 to 30% too narrow, by our tests."], "values": {"electron_mass_mₑ": 0.3, "electron_masses_by_direction_mₑ": {"in the ab plane": 0.29, "along c": 0.31}, "electron_density_of_states_mass_mₑ": 0.29, "effective_density_of_conduction_states_at_300_K_per_cm3": 3.8e+18, "conduction_bottom_at": "Γ", "distance_to_the_next_conduction_band_eV": 0.98, "hole_mass_mₑ": 1.2, "hole_masses_by_direction_mₑ": {"in the ab plane": 1.1, "along c": 1.5}, "hole_density_of_states_mass_mₑ": 3.7, "effective_density_of_valence_states_at_300_K_per_cm3": 1.8e+20, "valence_top_at": "Γ", "distance_to_the_next_valence_band_eV": 0.0}, "structure": {"cell": {"a": 5.486, "c": 10.979}, "sites": [["Mg", "2a", 0, 0, 0], ["In", "2c", 0, 0.5, 0.25], ["Ga", "2b", 0, 0, 0.5], ["S", "8g", 0.2222, 0.251, 0.6242]], "relaxed_in": "r²SCAN", "starting_structure": "a calculated one, made by putting other elements into a structure from the Materials Project or the Crystallography Open Database and relaxing it with the learned potential PET-OMat"}, "ground_state": {"method": "r²SCAN", "program": "dft", "energy_above_hull_meV_per_atom": 28, "magnetic_order": "none"}, "notes_on_the_results": {"notes": ["Two bands meet at the valence top."]}, "run_times": {"this_property": ["r²SCAN single point with band energies, 3 runs (7 atoms, 75 k-points): from 6 s (bands at 1 k-point) to 12 s (bands at 77 k-points) on 4 vCPUs (AMD EPYC), summing to 28 s.", "r²SCAN single point with band energies, 4 runs (7 atoms, 75 k-points): from 12 s (bands at 289 k-points) to 14 s (bands at 320 k-points) on 16 vCPUs (AMD EPYC), summing to 53 s.", "BoltzTraP2, band interpolation and Boltzmann transport (7 atoms, 4 bands, 674 irreducible k-points): 30 s on 4 vCPUs (AMD EPYC).", "Together these used 18 vCPU-minutes."]}}